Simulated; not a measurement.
{"series": "Co in place of Al at the grain boundaries of RhAl (CsCl type)", "what_changes": "the boundary", "about": "These values are gathered from the members' own records, and the series may have further members that aren't given here. A pair of members is compared in the methods that have both. The methods disagree on it if two put it in opposite orders, each by more than any stated margin, and it's otherwise too close to tell if one is within that margin. Signs are counted likewise. A percentage is null where the mean size is within the margin. Agreement between methods doesn't show that they're right.", "quantities": [{"quantity": "segregation energy, in eV: the guest's lowest form at the boundary less its lowest in the bulk, so negative where it's bound", "methods_and_checks": ["r²SCAN relaxations, from a learned potential's search, with the other methods as single points on those structures, scaled to their own lattices. They're at 0 K, with one guest in a small periodic cell. A guest is kept to its named sort of site, in the bulk too, though it may prefer another. In our tests on 6 cases in conducting compounds, twice the area moved the lowest segregation energy by 0.03 eV on average (3% of the mean size, and at most 0.05 eV), and the change in the work of separation by 0.02 eV on average (2% of the mean size, and at most 0.03 eV). Harder searches on other potentials found a form over 0.05 eV lower, in the bulk or at the boundary, in 1 of 20 random cases, and on the faces in 1 of 20. The wider cells were of NiAl, RuAl and TiN, the searches were in those, ZrN and TaN, and neither had a silicide or an antisite. Too few measurements could be compared to pass or fail our segregation energies in conducting compounds. Against the only one, a loosely measured free energy in NiAl, r²SCAN bound the guest too strongly, by 438% of the measured size."], "members": [{"member": "Σ3 (112)[1-10] symmetric tilt boundary", "r²SCAN": -0.22, "PBEsol": -0.21, "RPBE": -0.17}, {"member": "Σ5 (310)[001] symmetric tilt boundary", "r²SCAN": -0.27, "PBEsol": -0.32, "RPBE": -0.28}, {"member": "Σ3 (111)[1-10] symmetric tilt boundary", "r²SCAN": -0.26, "PBEsol": -0.17, "RPBE": -0.18}], "agreement": {"margin": 0.05, "PBEsol against r²SCAN": {"on_each_member's_sign": {"agree": 3, "disagree": 0}, "on_each_pair's_order": {"agree": 0, "disagree": 0, "too_close_to_tell": 3}, "mean_difference": 0.0167, "mean_absolute_difference_as_percent_of_the_mean_size": 20.0, "mean_absolute_difference_in_changes_between_members_as_percent_of_their_mean_size": null}, "RPBE against r²SCAN": {"on_each_member's_sign": {"agree": 3, "disagree": 0}, "on_each_pair's_order": {"agree": 0, "disagree": 0, "too_close_to_tell": 3}, "mean_difference": 0.04, "mean_absolute_difference_as_percent_of_the_mean_size": 18.7, "mean_absolute_difference_in_changes_between_members_as_percent_of_their_mean_size": null}}}, {"quantity": "change in the ideal work of separation, in eV for each guest, when the boundary is parted into two free faces, with the guest in its lowest form on or just under either face", "methods_and_checks": ["r²SCAN relaxations, from a learned potential's search, with the other methods as single points on those structures, scaled to their own lattices. They're at 0 K, with one guest in a small periodic cell. A guest is kept to its named sort of site, in the bulk too, though it may prefer another. In our tests on 6 cases in conducting compounds, twice the area moved the lowest segregation energy by 0.03 eV on average (3% of the mean size, and at most 0.05 eV), and the change in the work of separation by 0.02 eV on average (2% of the mean size, and at most 0.03 eV). Harder searches on other potentials found a form over 0.05 eV lower, in the bulk or at the boundary, in 1 of 20 random cases, and on the faces in 1 of 20. The wider cells were of NiAl, RuAl and TiN, the searches were in those, ZrN and TaN, and neither had a silicide or an antisite. Too few measurements could be compared to pass or fail our changes to cohesion in conducting compounds. r²SCAN had the right sign for 0 of 2 guests that mechanical tests find to strengthen NiAl's boundaries, or for 2 of 2 with the guest left where the cut finds it. No other compound was checked."], "members": [{"member": "Σ3 (112)[1-10] symmetric tilt boundary", "r²SCAN": 0.43, "PBEsol": 0.4, "RPBE": 0.34}, {"member": "Σ5 (310)[001] symmetric tilt boundary", "r²SCAN": 0.41, "PBEsol": 0.59, "RPBE": 0.4}, {"member": "Σ3 (111)[1-10] symmetric tilt boundary", "note": "So its faces are metastable, and the value of a guest that disturbs them is unsure by up to about 0.3 eV. ", "r²SCAN": 0.36, "PBEsol": -0.06, "RPBE": 0.01}], "agreement": {"margin": 0.05, "PBEsol against r²SCAN": {"on_each_member's_sign": {"agree": 2, "disagree": 1}, "on_each_pair's_order": {"agree": 1, "disagree": 0, "too_close_to_tell": 2}, "mean_difference": -0.09, "mean_absolute_difference_as_percent_of_the_mean_size": 52.5, "mean_absolute_difference_in_changes_between_members_as_percent_of_their_mean_size": null}, "RPBE against r²SCAN": {"on_each_member's_sign": {"agree": 2, "disagree": 0, "too_close_to_tell": 1}, "on_each_pair's_order": {"agree": 1, "disagree": 0, "too_close_to_tell": 2}, "mean_difference": -0.15, "mean_absolute_difference_as_percent_of_the_mean_size": 37.5, "mean_absolute_difference_in_changes_between_members_as_percent_of_their_mean_size": null}}}]}